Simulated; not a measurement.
{"material": "amorphous SiO₂/largely crystalline HfO₂ with an oxide layer of Ga", "family": "dipole layers between amorphous silica and largely crystalline hafnia", "design": {"dopant": "Ga", "codopant": null, "share": 50}, "added_cations_1e14_per_cm2": {"Ga": 7.26}, "method": "Learned potentials made this structure. NEP89 quenched the two films, and PET-MAD relaxed them, and then, with every mass set to 25 u, melted the middle of the stack at 5000 K, held it at 3200 K for 4.5 ps, cooled it to 1400 K in 9 ps and then to 100 K, and relaxed it. r²SCAN at 500 eV (PAW, Γ point, dipole correction) then relaxed it for up to 12 steps, towards 0.12 eV/Å. Atoms tagged 0 stayed where the potentials put them, and those tagged 2 moved as one body. The undoped stacks' and crystalline oxides' values were calculated beforehand in the DFT code, with the same PAW files. A threshold shift is the vacuum step of a blank, which is the same stack with a layer of HfO₂, less this stack's.", "check_against_measurements": "This method missed its check: for six elements, differences between mean shifts were 0.32 V off, where 0.25 was allowed and predicting no change gives 0.44. That supports a large change's direction, and not its size. The other quantities are unchecked. No measured shift was compared for Ga.", "limits": "There is no silicon channel, gate metal or fixed charge, and the layer was put at the interface by hand. The potentials have no explicit long-range electrostatics. PET-MAD's energies favour large dipoles more than r²SCAN's do, so it probably exaggerates differences between layers. The slab's free faces can set its gap. The melt's height is fixed by an assumed volume for each oxide, which the added thickness mostly repeats.", "note": "This is one small glass. Its step scatters from glass to glass by 0.6 to 1.2 V, depending on the layer, so only the mean of many is a prediction. A state's shares are as the DFT code divides it among the atoms, and another division would give other shares.", "zero_of_the_shifts": "The blank only adds HfO₂ to HfO₂, which should shift nothing, yet its vacuum step lies 0.26 ± 0.05 V from that of the stack with no layer, for an unknown cause. So the zero of these shifts is unsure by about that much, and those from the blank were mostly more negative than the measured ones.", "threshold_shift_of_all_cells_V": {"mean": 0.137, "standard_error": 0.067, "cells": 128, "mean_from_the_stack_with_no_layer": 0.402}, "r2SCAN": {"vacuum_step_hafnia_less_silica_eV": -0.718, "slab_gap_eV": 3.511, "highest_filled_state_shares": {"Si": 0.0, "O": 0.92, "Hf": 0.06, "Ga": 0.01}, "lowest_empty_state_shares": {"Si": 0.06, "O": 0.57, "Hf": 0.04, "Ga": 0.33}, "threshold_shift_V": -1.257, "largest_force_left_eV_per_angstrom": 0.531, "dopants": {"Ga": {"effective_coordination_number": 3.9, "oxygen_bond_angstrom": 1.85, "share_of_its_oxygens_on_Si": 0.55, "share_of_its_oxygens_on_Hf": 0.59}}, "Si_O_Si_bridges": 38, "oxygens_on_one_Si": 20, "O_O_bonds": 0}, "structure_from_the_learned_potentials": {"cell_angstrom": [10.5, 10.5, 29.0], "elements": "Si Si O O O Si O Si Si O O Si O O Si O O O O O O Si O O Si Si Si Si O O O Si O O O O Si O Si O O O O O Si O O O Si O O Si O Si O O Si O O O Si O Si O O O O O Si O Si O O O O Hf O Hf O Hf O O Hf O Hf Hf O O Hf O O O Hf O Hf O Hf O O O Hf O Hf O Hf Hf O Hf O O O O O O O O O O O O Hf O O O O Hf Hf O O Hf O O O Hf Hf Hf O Hf O O Hf O O O Ga Ga O O Ga Ga O O O O O Ga O O O O Ga Ga Ga O", "tags": "01101100010001111011011010111101100111011111110010010011101000001100010021211111222212222112121221111122111221211121212122121212122221222111221111111111111111111111", "positions_angstrom": [[5.265, 9.789, 6.41], [7.555, 5.762, 9.47], [6.956, 3.858, 13.439], [4.364, 3.748, 6.815], [8.631, 5.22, 10.593], [1.116, 6.131, 12.654], [2.082, 4.79, 7.466], [4.171, 7.804, 8.424], [0.012, 1.104, 7.137], [3.044, 9.51, 12.145], [4.382, 6.175, 8.143], [0.307, 8.926, 6.146], [2.952, 1.602, 7.62], [5.625, 2.717, 15.988], [9.566, 9.503, 10.98], [0.015, 1.11, 14.834], [4.986, 7.934, 12.368], [5.263, 8.869, 7.788], [9.885, 2.892, 11.007], [8.958, 0.396, 10.502], [6.665, 4.502, 8.936], [3.619, 8.134, 11.577], [1.813, 2.942, 9.34], [0.81, 10.486, 6.249], [8.904, 7.74, 13.264], [8.231, 9.89, 6.382], [1.594, 1.17, 14.385], [6.101, 7.927, 17.904], [2.539, 6.939, 12.155], [1.776, 1.228, 12.768], [0.596, 0.721, 8.635], [8.672, 1.822, 11.228], [9.822, 4.062, 14.183], [3.448, 6.298, 5.774], [4.139, 8.991, 5.484], [8.689, 8.317, 14.71], [1.966, 0.081, 11.637], [7.41, 2.344, 10.374], [2.056, 1.378, 8.953], [0.603, 9.746, 11.414], [9.467, 8.303, 9.912], [9.137, 6.944, 19.958], [6.579, 6.737, 10.309], [4.974, 5.426, 13.01], [10.038, 4.421, 10.525], [4.451, 2.814, 13.359], [1.498, 8.148, 5.354], [10.365, 4.466, 8.942], [6.853, 1.609, 16.054], [6.758, 9.815, 5.724], [2.825, 8.132, 7.565], [6.197, 3.22, 9.814], [8.307, 6.558, 8.235], [2.994, 7.885, 5.957], [3.812, 8.042, 9.984], [2.617, 0.63, 10.254], [5.486, 3.841, 12.771], [8.932, 0.849, 6.774], [8.68, 8.91, 12.2], [9.318, 9.075, 5.456], [3.603, 5.219, 7.035], [0.397, 2.699, 7.027], [4.455, 2.186, 7.422], [5.073, 0.924, 6.585], [5.446, 3.766, 11.144], [0.659, 5.17, 11.454], [5.297, 2.321, 8.821], [10.45, 8.149, 7.564], [1.056, 3.74, 8.135], [5.93, 8.512, 16.383], [9.045, 8.014, 8.393], [8.076, 9.159, 7.815], [2.083, 5.699, 23.586], [2.138, 9.889, 20.016], [9.079, 5.699, 23.582], [0.417, 10.02, 16.436], [8.978, 9.822, 20.021], [3.734, 5.767, 19.46], [0.31, 9.279, 18.467], [7.16, 0.435, 19.525], [9.072, 2.89, 23.642], [2.078, 0.449, 23.592], [0.33, 1.741, 23.22], [0.334, 0.487, 21.636], [3.654, 9.206, 15.903], [9.086, 9.578, 22.122], [9.084, 0.45, 23.594], [0.329, 3.214, 21.834], [3.831, 6.989, 23.218], [0.925, 1.074, 17.533], [4.808, 7.265, 18.589], [5.58, 8.139, 23.645], [7.605, 5.473, 19.523], [5.576, 0.449, 23.578], [2.047, 3.113, 18.062], [7.339, 0.482, 21.636], [2.082, 4.327, 22.115], [9.297, 4.442, 19.893], [10.416, 3.521, 17.148], [7.786, 6.517, 13.059], [5.46, 3.121, 18.239], [8.95, 9.611, 16.812], [9.076, 4.324, 22.116], [7.317, 5.735, 21.636], [0.412, 5.811, 19.388], [3.812, 0.598, 19.49], [2.371, 2.345, 15.196], [5.574, 4.329, 22.119], [2.083, 2.891, 23.643], [7.308, 6.813, 18.024], [2.081, 8.141, 23.644], [9.03, 1.626, 19.057], [1.878, 1.939, 19.693], [5.571, 1.912, 19.795], [7.335, 8.46, 21.833], [7.367, 3.943, 18.136], [5.576, 5.697, 23.597], [8.263, 2.442, 15.925], [3.819, 0.48, 21.631], [1.77, 5.518, 14.039], [5.582, 9.57, 22.115], [5.574, 2.889, 23.643], [2.1, 7.079, 19.497], [3.832, 8.456, 21.825], [5.434, 9.94, 20.076], [3.826, 1.74, 23.212], [0.057, 5.253, 16.126], [3.828, 3.203, 21.817], [5.618, 4.754, 19.897], [7.33, 6.988, 23.22], [0.334, 8.46, 21.823], [0.335, 5.736, 21.631], [7.324, 3.209, 21.824], [0.303, 0.601, 19.506], [0.334, 6.993, 23.214], [2.083, 9.577, 22.117], [3.835, 5.732, 21.634], [8.993, 8.285, 18.507], [2.041, 4.508, 19.941], [1.933, 10.171, 14.949], [7.326, 1.743, 23.214], [9.086, 8.139, 23.646], [10.123, 6.676, 17.643], [3.881, 4.375, 18.021], [3.515, 6.249, 13.849], [7.501, 9.291, 15.658], [1.789, 8.506, 16.681], [3.676, 9.675, 17.947], [2.171, 8.635, 18.543], [8.153, 4.966, 14.222], [7.038, 0.411, 15.028], [6.724, 1.257, 17.64], [8.644, 5.667, 15.797], [7.057, 9.104, 18.555], [8.512, 1.597, 12.797], [8.831, 2.887, 17.748], [10.393, 7.087, 13.103], [4.438, 0.278, 15.128], [1.534, 5.144, 17.587], [3.743, 1.926, 17.894], [9.239, 2.315, 14.275], [4.195, 2.041, 14.966], [6.2, 6.66, 12.058], [3.859, 7.475, 15.015]]}, "structure_after_r2SCAN": {"cell_angstrom": [10.5, 10.5, 29.0], "elements": "Si Si O O O Si O Si Si O O Si O O Si O O O O O O Si O O Si Si Si Si O O O Si O O O O Si O Si O O O O O Si O O O Si O O Si O Si O O Si O O O Si O Si O O O O O Si O Si O O O O Hf O Hf O Hf O O Hf O Hf Hf O O Hf O O O Hf O Hf O Hf O O O Hf O Hf O Hf Hf O Hf O O O O O O O O O O O O Hf O O O O Hf Hf O O Hf O O O Hf Hf Hf O Hf O O Hf O O O Ga Ga O O Ga Ga O O O O O Ga O O O O Ga Ga Ga O", "tags": "01101100010001111011011010111101100111011111110010010011101000001100010021211111222212222112121221111122111221211121212122121212122221222111221111111111111111111111", "positions_angstrom": [[5.265, 9.789, 6.41], [7.559, 5.76, 9.472], [7.009, 3.908, 13.51], [4.364, 3.748, 6.815], [8.628, 5.202, 10.601], [1.179, 6.12, 12.537], [2.082, 4.79, 7.466], [4.171, 7.804, 8.424], [0.012, 1.104, 7.137], [3.036, 9.452, 12.117], [4.382, 6.175, 8.143], [0.307, 8.926, 6.146], [2.952, 1.602, 7.62], [5.641, 2.276, 15.944], [9.582, 9.51, 10.952], [-0.094, 0.858, 14.673], [5.064, 8.006, 12.345], [5.263, 8.869, 7.788], [9.892, 2.887, 11.054], [9.0, 0.402, 10.447], [6.665, 4.502, 8.936], [3.681, 8.105, 11.576], [1.813, 2.941, 9.335], [0.81, 10.486, 6.249], [9.064, 7.805, 13.232], [8.231, 9.89, 6.382], [1.502, 0.939, 14.397], [6.071, 7.266, 17.652], [2.636, 6.859, 12.092], [1.844, 1.158, 12.812], [0.596, 0.721, 8.635], [8.666, 1.81, 11.173], [9.755, 3.778, 14.39], [3.448, 6.298, 5.774], [4.139, 8.991, 5.484], [9.11, 8.57, 14.632], [1.99, 0.056, 11.629], [7.506, 2.336, 10.197], [2.056, 1.378, 8.953], [0.614, 9.756, 11.39], [9.482, 8.296, 9.902], [8.976, 6.324, 19.842], [6.599, 6.739, 10.312], [5.054, 5.43, 12.893], [10.033, 4.399, 10.516], [4.42, 2.988, 13.557], [1.498, 8.148, 5.354], [10.365, 4.466, 8.942], [6.83, 1.141, 16.01], [6.758, 9.815, 5.724], [2.825, 8.132, 7.565], [6.23, 3.196, 9.8], [8.307, 6.558, 8.235], [2.994, 7.885, 5.957], [3.839, 8.043, 9.976], [2.632, 0.643, 10.255], [5.545, 3.832, 12.818], [8.932, 0.849, 6.774], [8.689, 8.945, 12.167], [9.318, 9.075, 5.456], [3.603, 5.219, 7.035], [0.397, 2.699, 7.027], [4.455, 2.186, 7.422], [5.073, 0.924, 6.585], [5.53, 3.576, 11.211], [0.693, 5.145, 11.371], [5.297, 2.321, 8.821], [10.45, 8.149, 7.564], [1.056, 3.74, 8.135], [6.033, 7.935, 16.16], [9.045, 8.014, 8.393], [8.076, 9.159, 7.815], [1.939, 5.092, 23.43], [2.004, 9.257, 19.847], [8.934, 5.092, 23.427], [0.152, 9.506, 16.192], [8.878, 9.196, 19.872], [3.593, 5.188, 19.24], [0.199, 8.743, 18.242], [7.047, -0.232, 19.377], [8.927, 2.283, 23.486], [1.933, -0.158, 23.436], [0.185, 1.134, 23.064], [0.189, -0.12, 21.481], [3.448, 8.942, 15.732], [8.941, 8.971, 21.967], [8.939, -0.157, 23.438], [0.184, 2.606, 21.678], [3.686, 6.382, 23.062], [0.681, 0.597, 17.311], [4.757, 6.58, 18.289], [5.436, 7.532, 23.49], [7.423, 4.913, 19.392], [5.432, -0.158, 23.423], [2.036, 2.535, 17.764], [7.194, -0.125, 21.48], [1.937, 3.72, 21.959], [9.09, 3.826, 19.796], [10.356, 3.347, 17.426], [7.849, 6.665, 13.105], [5.392, 2.499, 18.184], [8.724, 9.227, 16.921], [8.932, 3.717, 21.961], [7.172, 5.128, 21.48], [0.224, 5.105, 19.295], [3.682, -0.013, 19.34], [2.302, 2.034, 15.324], [5.429, 3.722, 21.963], [1.939, 2.284, 23.487], [7.286, 6.151, 17.77], [1.936, 7.534, 23.488], [8.916, 1.046, 19.008], [1.811, 1.326, 19.448], [5.467, 1.277, 19.707], [7.191, 7.852, 21.678], [7.264, 3.358, 18.052], [5.432, 5.09, 23.441], [8.267, 1.95, 15.981], [3.674, -0.127, 21.475], [1.737, 5.383, 13.893], [5.437, 8.963, 21.959], [5.429, 2.282, 23.487], [1.955, 6.454, 19.244], [3.687, 7.848, 21.67], [5.286, 9.312, 19.916], [3.681, 1.133, 23.056], [0.178, 4.909, 16.03], [3.683, 2.596, 21.662], [5.479, 4.162, 19.769], [7.186, 6.381, 23.064], [0.189, 7.852, 21.668], [0.191, 5.129, 21.475], [7.179, 2.602, 21.668], [0.218, 0.04, 19.324], [0.189, 6.386, 23.058], [1.938, 8.97, 21.961], [3.69, 5.125, 21.478], [8.914, 7.679, 18.398], [1.89, 3.92, 19.699], [1.778, 9.89, 14.829], [7.182, 1.136, 23.058], [8.941, 7.532, 23.49], [10.18, 6.126, 17.63], [3.821, 3.7, 17.93], [3.512, 5.983, 13.787], [7.49, 8.917, 15.59], [1.589, 8.053, 16.386], [3.518, 9.077, 17.768], [1.987, 8.026, 18.304], [8.278, 5.003, 14.172], [6.971, 0.011, 14.9], [6.604, 0.635, 17.536], [8.997, 5.978, 15.435], [6.928, 8.377, 18.509], [8.335, 1.59, 12.715], [8.836, 2.418, 17.823], [10.509, 7.156, 12.891], [4.287, 0.003, 14.927], [1.827, 4.633, 17.037], [3.699, 1.278, 17.716], [9.098, 2.066, 14.275], [4.164, 1.78, 14.899], [6.286, 6.746, 12.076], [3.837, 7.246, 14.909]]}, "run_times": ["melt and quench of 2 cells with the learned potential PET-MAD, 64 runs (164 atoms): 2,658 to 6,344 s each on 4 vCPUs (AMD EPYC, Intel Xeon).", "r²SCAN relaxation, 128 runs (164 atoms): 89 to 1,094 s each on 16 vCPUs (AMD EPYC, Intel Xeon).", "HSE06 single point, 4 runs (164 atoms): 358 to 728 s each on 16 vCPUs (AMD EPYC, Intel Xeon)."]}